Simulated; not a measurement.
{"formula": "Sc2CoZn", "space_group": "Cmcm", "property": "magnetic moments under pressure", "method": {"name": "r²SCAN, from cells of slightly less and more volume with the shape and atoms relaxed, at 0 K", "program": "dft", "known_error": "In our tests of r²SCAN on three strongly magnetic metals, the net moment's fall with pressure was within 12% of the measured one in two of them, but three times too small in YFe₂, and in 29 crystals whose d ln m/d ln V was 1 or more, another meta-GGA found no magnetic order in half, and typically differed by a factor of two in the rest."}, "notes": ["The remaining notes are on the crystal's structure and ground state.", "r²SCAN puts the magnetic metals Cr, Fe and Co too low in energy beside many of their compounds, so one that has been made can seem unstable, most of all where that element is among its competing phases.", "r²SCAN can give a metal moments that are too large, or that the real one lacks, and can choose the wrong order."], "structure": {"cell": {"a": 6.465, "b": 9.258, "c": 4.586}, "sites": [["Sc", "8g", 0.2396, 0.1241, 0.25], ["Co", "4c", 0, 0.8731, 0.25], ["Zn", "4c", 0, 0.3739, 0.25]], "relaxed_in": "r²SCAN", "starting_structure": "a calculated one from the Open Quantum Materials Database"}, "values": {"log_moment_slope_with_log_volume": 1.29, "hydrostatic_bulk_modulus_GPa": 87.7}, "ground_state": {"method": "r²SCAN", "program": "dft", "energy_above_hull_meV_per_atom": 35, "magnetic_order": "ferromagnetic"}, "notes_on_the_results": {"notes": ["With 2% less and more volume (steps of 0.02 in ln V), and the shape and atoms relaxed, in the same magnetic order, the pressure changes by +1.82 and −1.68 GPa, which is a bulk modulus of 87.7 GPa. Each 1% of volume changes a by 0.34%, b by 0.33% and c by 0.34%.", "The integral of the spin density's size, which is 0.63 μB per atom, changes by −2.66% when squeezed and by +2.51% when stretched, so d ln m/d ln V is 1.29. The net moment changes by −0.011 and +0.011 μB per formula unit.", "The remaining notes are on the crystal's structure and ground state.", "The crystal lies 35 meV per atom above another structure of this formula, one from Alexandria in space group P4/mmm."]}, "run_times": {"this_property": ["r²SCAN relaxation in a fixed cell, 6 runs (8 atoms, 672 k-points, spin-polarised): from 27 s to 58 s (both of those: 2 steps) on 16 vCPUs (Intel Xeon), summing to 4.2 min."]}}